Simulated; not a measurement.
{"molecule": "CuCl(NCMe)", "what": "The cross section and rate for the ionisation of (acetonitrile)chlorocopper by electrons, with its polarisability, in the gas", "formula": "C2H3ClCuN", "ligands": {"NCMe": "acetonitrile"}, "about": "Each species is calculated as one molecule in vacuum, in its lowest form found. Molecules are chosen to fill series, and some have never been made.", "series": ["The ions of Cu(NCMe)X, in the gas", "The ions of CuClL (L neutral), in the gas"], "method": {"structure": "The lowest form found of the neutral, a singlet, from starts that the learned potential OrbMol-v2 proposed. It was relaxed in ωB97X-D3(BJ), in PySCF.", "cross_section": "The binary-encounter-Bethe (BEB) model of Kim and Rudd (Phys. Rev. A 50, 3954), a formula with no fitted constant, on the binding and kinetic energies of Hartree–Fock orbitals from PySCF 2.15.1. Those are in def2-TZVP. The level with the largest share (81%) of the orbital that ωB97X-D3(BJ)'s ion lacks is moved to ωB97M-V's vertical ionisation energy, as is any that lies above that, and the others keep Hartree–Fock's energies, which are often too deep. The rates depend strongly on those levels, so they're rougher than the peak. It's the total over all the ions that a collision gives, but leaves out excitation followed by autoionisation. Orbitals of like energies are listed together. Atoms beyond Ne have that basis uncontracted, and SBKJC core potentials, after Huo and Kim (Chem. Phys. Lett. 319, 576). Ionisation from those cores is left out.", "on_G₀W₀'s_levels": "The same sum, on ωB97X-D3(BJ)'s orbitals in that basis, with their binding energies from PySCF's G₀W₀ (density-fitted, by analytic continuation), and with no level moved. Each estimates a band of the photoelectron spectrum, without spin–orbit coupling, though beyond about 20 eV a real band often breaks up into satellites. Levels that DFT puts deeper than 40 eV only keep DFT's energies, and are marked so. A level's make-up is Löwdin's, in the free atoms' orbitals.", "dipole_and_polarisability": "ωB97M-V without its VV10 term, in PySCF, with all electrons in x2c-TZVPPall and diffuse functions. The polarisability is the electronic part alone, from the dipole in small static fields."}, "checks_against_measurements": ["On 1 measured peak cross section of a transition metal's compound, BEB on Hartree–Fock's levels is off by 0.30 Å² (2.0%), but that is too few to judge. BEB on G₀W₀'s levels is off by 9.7%.", "The rates, and the cross sections away from the peak, aren't checked.", "On 23 measured first photoelectron bands of transition metals' compounds (mostly closed shells), G₀W₀ is off by a mean of 0.25 eV (2.6%) and at most 0.7 eV, which passes the limit of 5% that was set beforehand. Their deeper levels aren't checked.", "On 16 measured polarisabilities (of hydrides, halides, three metallocenes and OsO4), ωB97M-V is off by a mean of 0.31 Å³ (3.6%), which passes the limit of 6% that was set beforehand, as do its trends. It had no case like this one, so this counts as unchecked."], "doubts": ["Some of these results are doubtful; see the notes after them."], "vertical_ionisation_energy_eV": {"ωB97M-V": 8.77, "PBE0-D3(BJ)": 8.65, "r²SCAN-D4": 8.58, "B2GP-PLYP-D3(BJ)": 9.58, "CCSD(T)": 9.09}, "Hartree–Fock_orbitals_[binding_eV,kinetic_eV,electrons]": [[9.6, 41.5, 4, "moved to the ionisation energy"], [10.0, 84.4, 2], [12.5, 160.2, 2], [13.2, 200.7, 4], [13.3, 257.0, 4], [15.2, 73.2, 4], [18.5, 27.5, 4], [18.9, 54.8, 2], [20.9, 48.2, 2], [26.2, 15.9, 2], [29.8, 38.5, 2], [35.6, 61.0, 2], [91.8, 137.3, 6], [140.5, 72.1, 2], [308.7, 435.8, 4], [425.8, 602.0, 2]], "BEB_cross_section_Å²": {"10 eV": 0.378, "12 eV": 1.13, "15 eV": 2.29, "20 eV": 4.32, "30 eV": 7.68, "50 eV": 10.9, "70 eV": 11.9, "100 eV": 12.0, "200 eV": 10.3, "500 eV": 6.62, "1000 eV": 4.19}, "its_peak": {"eV": 87, "Å²": 12.1}, "BEB_rate_coefficient_for_Maxwellian_electrons_m³_per_s": {"kT = 2 eV": {"value": 5.3e-16, "with_the_methods'_highest_and_lowest_ionisation_energies": [3.4e-16, 5.9e-16]}, "kT = 3 eV": {"value": 3.3e-15, "with_the_methods'_highest_and_lowest_ionisation_energies": [2.5e-15, 3.6e-15]}, "kT = 5 eV": {"value": 1.8e-14, "with_the_methods'_highest_and_lowest_ionisation_energies": [1.5e-14, 1.9e-14]}, "kT = 10 eV": {"value": 8.2e-14, "with_the_methods'_highest_and_lowest_ionisation_energies": [7.4e-14, 8.5e-14]}}, "on_G₀W₀'s_levels": {"G₀W₀_levels_[binding_eV,kinetic_eV,electrons,make-up]": [[8.8, 152.4, 2, "53% Cu 3d, 26% Cl 3p"], [8.9, 90.2, 4, "74% Cl 3p, 24% Cu 3d"], [9.8, 260.3, 4, "100% Cu 3d"], [10.4, 180.5, 4, "70% Cu 3d, 25% Cl 3p"], [11.0, 92.2, 2, "63% Cl 3p, 30% Cu 3d"], [14.5, 46.5, 4, "50% N 2p, 34% C 2p"], [17.0, 55.8, 2, "48% N 2p, 23% C 2p"], [17.5, 28.2, 4, "63% C 2p, 25% H 1s"], [19.0, 45.6, 2, "39% C 2p"], [22.2, 16.1, 2, "93% Cl 3s"], [26.5, 39.9, 2, "48% C 2s, 24% C 2p"], [30.7, 62.1, 2, "44% N 2s, 29% C 2s"], [78.7, 137.1, 6, "100% Cu 3p", "DFT's"], [122.5, 72.0, 2, "99% Cu 3s", "DFT's"], [282.5, 435.3, 4, "99% C 1s", "DFT's"], [394.4, 601.3, 2, "99% N 1s", "DFT's"]], "BEB_cross_section_Å²": {"10 eV": 0.261, "12 eV": 0.987, "15 eV": 2.16, "20 eV": 4.37, "30 eV": 8.12, "50 eV": 11.8, "70 eV": 13.0, "100 eV": 13.3, "200 eV": 11.6, "500 eV": 7.58, "1000 eV": 4.83}, "its_peak": {"eV": 94, "Å²": 13.3}, "BEB_rate_coefficient_for_Maxwellian_electrons_m³_per_s": {"kT = 2 eV": 4.6e-16, "kT = 3 eV": 3.1e-15, "kT = 5 eV": 1.7e-14, "kT = 10 eV": 8.6e-14}, "agreement": "Its first level, at 8.81 eV, is within 1% of ωB97M-V's vertical ionisation energy without its spin–orbit shift. Its peak is 10% above that on Hartree–Fock's levels, and its rate at kT = 3 eV is 7% below theirs."}, "in_ωB97M-V": {"dipole_moment_D": 11.59, "mean_polarisability_Å³": 10.6}, "atoms_in_ωB97X-D3(BJ)_Å": "Cu 0.000 0.000 0.000; Cl -0.682 -0.546 1.902; C 1.471 1.154 -4.056; C 0.989 0.779 -2.733; N 0.611 0.485 -1.695; H 1.588 0.259 -4.667; H 2.433 1.659 -3.962; H 0.753 1.825 -4.528", "notes_on_the_results": {"doubts": ["The double hybrid lies 0.80 eV outside the other functionals' range for the vertical ionisation energy. Either side may be wrong, as where one determinant describes a species badly.", "In B2GP-PLYP-D3(BJ), CuCl(NCMe)⁺ at the neutral's structure slid away from the electronic state that it started in."]}, "run_times": ["ωB97X-D3(BJ) relaxations of a neutral species, with its vibrations, and its single points in four functionals and with spin–orbit coupling, and its ions at that structure, its Hartree–Fock orbitals and its dipole in small fields, in PySCF (8 atoms): 891 s on 4 vCPUs (AMD EPYC).", "ωB97X-D3(BJ) single points of a neutral and its cation, with the neutral's Hartree–Fock orbitals and G0W0 levels, in PySCF (8 atoms): 108 s on 4 vCPUs (Intel Xeon)."]}